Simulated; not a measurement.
{"formula": "Mg4Au3", "space_group": "R-3m", "property": "relaxed structure and formation energy", "method": {"name": "r²SCAN", "program": "our DFT code", "known_error": "On alloys and other crystals with few anions or none in our tests, it missed measured formation enthalpies by 0.05 eV per atom and volumes by 1.5% on average. Its competing phases and elements may have used any of our builds. Put on one zero, their energies agreed within 0.13 meV per atom in nine of ten, but about one magnetic run in fifty ended in another state."}, "notes": ["A learned potential took the relaxation's first steps, and DFT finished it. No distortion of lower symmetry was looked for, except any that an order of spins or orbitals brings, so the crystal may be unstable against one.", "The values with spin–orbit coupling rest on a further run, with no atom moved. All the others leave it out. In our tests on six compounds, our DFT code and VASP differed by 0.01 eV per atom on average in the coupling's effect on the formation energy.", "The hull is built from a list of measured and predicted phases of these elements, in the same method. Most of those were relaxed by a learned potential and then loosely by DFT, which in a few left the potential's cell as it was.", "In our tests the cohesive energies of 22 transition metals missed by 0.4 eV per atom on average, and a compound carries its elements' errors in proportion.", "The states at the Fermi level are averaged over about 0.1 eV.", "A label such as Mg1 counts that element's sites, in the structure's order.", "The formation energy is relative to hcp Mg and fcc Au.", "Our list of phases has no other structure of this formula, so none was compared."], "values": {"formation_energy_eV_per_atom": -0.567, "energy_above_hull_meV_per_atom": 4, "cohesive_energy_eV_per_atom": 3.01, "band_gap_eV": 0.0, "states_at_fermi_level_per_eV_per_atom": 0.26, "unenhanced_sommerfeld_coefficient_mJ_per_K2_per_mol_of_atoms": 0.61, "density_g_per_cm3": 8.54, "volume_Å3_per_atom": 19.12, "magnetic_order": "none", "formation_energy_with_spin_orbit_eV_per_atom": -0.585, "band_gap_with_spin_orbit_eV": 0.0, "states_at_fermi_level_with_spin_orbit_per_eV_per_atom": 0.25, "dimensions_of_bonding": 3, "is_polar": false, "nearest_neighbours_Å": {"Mg–Au": 2.72}, "neighbours": {"Mg1": "5 Au (1 at 2.72, 1 at 2.81 and 3 at 2.82 Å) and 6 Mg (3 at 3.17 and 3 at 3.21 Å)", "Mg2": "7 Au (3 at 2.78 and 4 at 2.82 Å) and 6 Mg (3 at 3.21 and 3 at 3.30 Å)", "Au1": "8 Mg (2 at 2.81 and 6 at 2.82 Å) and 6 Au at 3.22 Å", "Au2": "8 Mg (1 at 2.72, 3 at 2.78 and 4 at 2.82 Å) and 3 Au at 3.22 Å"}, "lowest_mixture_of_other_formulas": [{"formula": "Mg5Au3", "space_group": "I4/mcm", "share_of_atoms": 0.571, "formation_energy_eV_per_atom": -0.542, "structure_is_from": "Alexandria"}, {"formula": "MgAu", "space_group": "Pm-3m", "share_of_atoms": 0.429, "formation_energy_eV_per_atom": -0.61, "structure_is_from": "the Materials Project"}], "energy_above_that_mixture_meV_per_atom": 4}, "structure": {"cell": {"a": 4.584, "c": 22.065}, "sites": [["Mg", "6c", 0, 0, 0.1273], ["Mg", "6c", 0, 0, 0.3781], ["Au", "3a", 0, 0, 0], ["Au", "6c", 0, 0, 0.2505]], "relaxed_in": "r²SCAN", "before_relaxation": {"source": "a calculated one from the Alexandria database", "space_group": "R-3m", "cell": {"a": 4.642, "c": 22.177}, "sites": [["Mg", "6c", 0, 0, 0.1273], ["Mg", "6c", 0, 0, 0.3784], ["Au", "3a", 0, 0, 0], ["Au", "6c", 0, 0, 0.2499]]}}, "notes_on_the_results": {"notes": ["The relaxed crystal is itself among the listed phases, one from Alexandria.", "No lower state came from starting with parallel spins."]}, "run_times": {"relaxation_and_ground_state": ["The learned potential PET-MAD, first guess at the structure, which DFT may not use (7 atoms): 16 s on 4 vCPUs (AMD EPYC).", "Our DFT code, r²SCAN single point, 5 runs (7 atoms): from 7 s (64 k-points, spin-polarised) to 12 s (864 k-points) on 4 vCPUs (AMD EPYC), summing to 48 s.", "Our DFT code, r²SCAN relaxation (7 atoms, 256 k-points, 4 steps): 10 s on 4 vCPUs (AMD EPYC).", "Our DFT code, r²SCAN single point with band energies (7 atoms, 392 k-points, bands at 168 k-points): 22 s on 4 vCPUs (AMD EPYC).", "Our DFT code, r²SCAN single point with density of states (7 atoms, 196 k-points, 1,568-point k-mesh for the density of states): 11 s on 4 vCPUs (AMD EPYC).", "Our DFT code, r²SCAN+SOC single point with density of states (7 atoms, 196 k-points, 1,568-point k-mesh for the density of states): 14 s on 16 vCPUs (AMD EPYC).", "Together these used 11 vCPU-minutes."]}}